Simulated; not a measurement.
{"formula": "RbFeP3O9", "space_group": "P1", "property": "magnetic ground state among collinear orders", "method": {"name": "r²SCAN+U (U = 2.5 eV on Fe)", "program": "dft", "known_error": "On oxides and halides with a U in our tests, it told rightly whether a magnet has a net moment or is an antiferromagnet in 158 of 184, missed measured ordered moments by 0.3 μB on average, and gave an order to 10 of 11 that really have none. Its competing phases and elements may have used any of our builds. Put on one zero, their energies agreed within 0.13 meV per atom in nine of ten, but about one magnetic run in fifty ended in another state."}, "notes": ["The moments are spins alone, and a site's is that within a sphere whose radius is about 0.4 of its atom's shortest bond.", "In our tests on oxides, the gap in r²SCAN with a U missed measured ones by 0.5 eV on average, and was about as often too wide as too narrow.", "With a U, an order of the d orbitals can distort a crystal far more than it really does."], "caution": "Some of these results are doubtful; see the notes after them.", "structure": {"cell": {"a": 6.458, "b": 6.468, "c": 6.502, "alpha": 107.32, "beta": 107.39, "gamma": 107.46}, "sites": [["Rb", "1a", 0, 0, 0], ["Fe", "1a", 0.5057, 0.5053, 0.5075], ["P", "1a", 0.3997, 0.9854, 0.5443], ["P", "1a", 0.5429, 0.4014, 0.9858], ["P", "1a", 0.9835, 0.5427, 0.4009], ["O", "1a", 0.1251, 0.7904, 0.3913], ["O", "1a", 0.1435, 0.4212, 0.4433], ["O", "1a", 0.3889, 0.1283, 0.7889], ["O", "1a", 0.4166, 0.4402, 0.1404], ["O", "1a", 0.4416, 0.1421, 0.4199], ["O", "1a", 0.5599, 0.8663, 0.5986], ["O", "1a", 0.6025, 0.5646, 0.8716], ["O", "1a", 0.7884, 0.3878, 0.1292], ["O", "1a", 0.865, 0.5948, 0.5616]], "relaxed_in": "r²SCAN+U (U = 2.5 eV on Fe)", "starting_structure": "a guess, made by putting other elements into another crystal's structure, and relaxing or resizing it with learned potentials"}, "values": {"magnetic_order": "antiferromagnetic", "kind_of_order_is_decided_in_this_method": true, "net_moment_μB_per_formula_unit": 0.0, "site_moments_μB": {"Fe": [3.51, -3.51]}, "list_of_orders": [{"order": "the ground state's order (spins opposed in all of the Fe–Fe pairs at 6.46 Å and none at 6.50 Å)", "energy_meV_per_magnetic_atom": -0.5}, {"order": "spins opposed in half of the Fe–Fe pairs at 6.46 Å and none at 6.50 Å", "energy_meV_per_magnetic_atom": -0.5}, {"order": "spins opposed in all of the Fe–Fe pairs at 6.46 Å and all at 6.50 Å", "energy_meV_per_magnetic_atom": -0.4}, {"order": "spins opposed in half of the Fe–Fe pairs at 6.46 Å and all at 6.50 Å", "energy_meV_per_magnetic_atom": -0.4}, {"order": "parallel spins", "energy_meV_per_magnetic_atom": 0}]}, "ground_state": {"method": "r²SCAN+U", "program": "dft", "energy_above_hull_meV_per_atom": 0}, "notes_on_the_results": {"notes": ["By their coarse meshes of k-points, the list's energies can be several meV off.", "The lowest orders that were compared lie within 1 meV per magnetic atom of each other, so in this method the crystal would order only below about 10 K, if at all, unless other pairs of spins couple more strongly.", "The crystal's structure is within 0.1 Å of space group R3.", "The crystal's relaxation began in space group R3 with 14 atoms in the primitive cell, and didn't keep that symmetry.", "Spins are opposed in all of the Fe–Fe pairs at 6.46 Å and in none at 6.50 Å. The spins form alternating (1 −1 0) layers, 5.2 Å apart. With its spins parallel, the net moment is 4.00 μB per formula unit, which counts the spin outside the spheres too.", "This is the lowest state found from nine collinear starts. The list's distances and energies, per Fe, are from rougher runs with fewer k-points, on the structure relaxed from parallel spins. With the full k-points, and relaxed only where that promised a gain, this state lies 0.5 meV per Fe below parallel spins. Relaxing this order promised next to no gain, so its structure is the one to which the parallel start relaxed. The list leaves out further states, from 0.0 up.", "The electrons with a U may settle in several states, and this is the lowest that a search found in this cell. The orbitals with a U have less symmetry than the starting structure, and the atoms were free to follow."]}}